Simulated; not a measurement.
{"formula": "La2Pd2Ge", "space_group": "C2/c", "property": "optical response and colour of a metal", "method": {"name": "r²SCAN", "program": "dft", "known_error": "In our tests on 21 metals, its reflectance near 633 nm missed the measured one by 4 percentage points in the median, but by 19 to 28 in copper, TiN and AuAl₂, and in an earlier test by 38 in VN."}, "notes": ["The spectrum is that of independent particles, without local fields or spin–orbit coupling. The free electrons' damping isn't calculated, but taken as 0.1 eV. The transitions between bands are smeared by 0.1 eV, and their lifetimes, which would smooth peaks and dips, are left out.", "A reflectance is a flat surface's at normal incidence, and the colour is that of its mirror reflection in daylight. They and ε are means over polarisations. The film is free-standing and has that mean ε, and the sunlight is AM1.5G. The sphere is far smaller than the wavelength, and a value for a range is a mean over photon energy.", "r²SCAN misplaces the f levels of La, so the transitions from or to them are unreliable.", "The lowest plasmon is taken as the first energy at which ε₁ rises through zero with an ε₂ under 2, or under 5 if that zero is sharp. The strongest peak of energy loss can lie far higher. Over 8 eV ε₁ often grazes zero, so the plasmon can be many eV wide, and another zero could have counted. Its energy hasn't been tested against measurement."], "caution": "The crystal's structure or ground state is in some doubt; see the notes after the results.", "values": {"unscreened_plasma_energy_of_free_electrons_eV": 1.58, "least_unscreened_plasma_energy_over_polarisations_eV": 1.08, "polarisation_of_plasmon_and_onset": "in the direction in which the crystal conducts best", "lowest_plasmon_eV": 11.99, "interband_onset_eV": null, "reflectance_percent": {"450 nm": 43, "550 nm": 52, "633 nm": 54, "650 nm": 54}, "permittivity_at_633_nm": {"ε1": 1.2, "ε2": 21}, "interband_ε2": {"0.5 eV": 39, "0.75 eV": 38, "1 eV": 41, "1.25 eV": 31, "1.5 eV": 27, "2 eV": 20, "3 eV": 11, "5 eV": 9.5}, "colour_CIELAB": {"L*": 77, "a*": -1, "b*": 8, "C*": 8}, "sunlight_absorbed_by_an_opaque_piece_percent": 46, "daylight_through_a_10_nm_film_percent": 25, "width_of_hyperbolic_range_eV": 0.0, "absorption_of_a_small_sphere_in_water_um2_per_um3": {"400 to 700 nm": 16, "700 to 1350 nm": 4.5}, "mean_interband_ε2_from_800_to_2500_nm": 36}, "structure": {"cell": {"a": 9.962, "b": 5.626, "c": 8.417, "beta": 106.32}, "sites": [["La", "8f", 0.1504, 0.1513, 0.1514], ["Pd", "8f", 0.129, 0.3724, 0.4954], ["Ge", "4e", 0, 0.6837, 0.25]], "relaxed_in": "r²SCAN", "starting_structure": "a calculated one from the Alexandria database"}, "ground_state": {"method": "r²SCAN", "program": "dft", "energy_above_hull_meV_per_atom": 41, "magnetic_order": "none"}, "notes_on_the_results": {"notes": ["The free electrons' plasma energy is 1.58 eV (2.0 at 16° from c, 1.5 at 32° from a and 1.1 along b). The plasmon is given for light polarised in the direction in which the crystal conducts best. That polarisation's ε₁ first rises through zero at 0.33 eV, but with an ε₂ of 61 that is too damped to count as a plasmon. The lowest zero that is sharp, or has little loss, is the plasmon at 11.99 eV.", "Up to 8 eV, the mean ε₂ of the transitions between bands has a local peak of 15 at 3.8 eV. For light polarised in the direction in which the crystal conducts best, the ε₂ of the transitions between bands is already over 1 at 0.3 eV, the lowest energy that is looked at, so no onset is given. A clear window, in which it stays under 1 just above the plasmon, is looked for only where the plasmon lies under 5 eV.", "At 633 nm, by axis, ε is −2.3 + 17i at 6° from c, 1.6 + 20i along b and 4.3 + 25i nearly perpendicular to the bc plane. Depending on the polarisation, the reflectance runs from 53 to 55%, a contrast of 2 points.", "The absorption of a small sphere of it in water has no strong, clear peak between 0.5 and 5 eV, but rises to 56 μm² per μm³ by 5 eV. The sphere's plasmon needs ε₁ near −3.5 and a small ε₂.", "From 1.46 eV to 2.80 eV, ε₁ is negative for one polarisation and positive for another, and that is the widest of several such stretches. But to count as hyperbolic it has to be larger in size than ε₂ in both, and no such range is 0.05 eV wide. Within that stretch it comes nearest at 2.58 eV, where ε is −2.7 + 14i at 3° from a and 2.1 + 11i nearly perpendicular to the ab plane.", "The remaining notes are on the crystal's structure and ground state.", "Learned potentials relaxed some other structures of this formula and put them higher, and DFT didn't calculate them, so one may still be lower."]}, "run_times": {"this_property": ["r²SCAN single point with independent-particle optics (10 atoms, 288 k-points, 205 bands, k·p interpolation between the k-points): 1.9 min on 16 vCPUs (Intel Xeon)."]}}